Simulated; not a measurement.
{"formula": "Cs2AgF3", "space_group": "C2/c", "property": "band gap", "method": {"name": "HSE06, without phonons or spin–orbit coupling, but for the values that name the coupling", "program": "dft"}, "notes": ["Coordinates of k are in the reciprocal axes of the conventional cell."], "caution": "The crystal's structure or ground state is in some doubt; see the notes after the results.", "values": {"band_gap_eV": 4.36, "gap_type": "direct", "valence_top_at": "Γ", "conduction_bottom_at": "Γ", "least_direct_gap_eV": 4.36, "band_gap_with_spin_orbit_eV": 4.32}, "structure": {"cell": {"a": 12.122, "b": 7.333, "c": 7.01, "beta": 108.95}, "sites": [["Cs", "8f", 0.1562, 0.161, 0.1828], ["Ag", "4e", 0, 0.5597, 0.25], ["F", "4e", 0, 0.881, 0.25], ["F", "8f", 0.1668, 0.4875, 0.4631]], "relaxed_in": "r²SCAN", "starting_structure": "a calculated one from the Alexandria database"}, "ground_state": {"method": "r²SCAN", "program": "dft", "energy_above_hull_meV_per_atom": 50, "band_gap_eV": 3.1, "magnetic_order": "none"}, "notes_on_the_results": {"notes": ["The valence bands are as high at a point near k = (0.44, 0, 0), to within 0.01 eV.", "The gap with spin–orbit coupling is HSE06's, less the 0.04 eV that the coupling takes from the gap in r²SCAN on this structure.", "The remaining notes are on the crystal's structure and ground state.", "Learned potentials relaxed some other structures of this formula and put them higher, and DFT didn't calculate them, so one may still be lower."], "on_the_method": {"known_error": "In our tests on ten ionic halides to which it gave 4 to 6 eV, HSE06 was 1.1 to 2.6 eV narrower than the measured band gap."}}, "run_times": {"this_property": ["HSE06 single point with band energies (12 atoms, 3×3×3 k-mesh, bands at 6 k-points): 16 s on 16 vCPUs (Intel Xeon).", "r²SCAN+SOC single point with band energies (12 atoms, 48 k-points, with a search for the band edges over many further k-points): 23 s on 16 vCPUs (Intel Xeon).", "Together these used 10 vCPU-minutes.", "Of these, the runs added for a study of the band edges with spin–orbit coupling (methods run: r²SCAN+SOC) used 6.1 vCPU-minutes.", "A calculation may also rest on runs that weren't added for it."]}}